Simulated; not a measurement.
{"formula": "BiSbO4", "space_group": "C2/c", "property": "the optical frequencies, with the atoms that move in each", "method": {"name": "lattice dynamics at Γ, starting from the crystal as relaxed in SCAN", "program": "VASP 6.6.1", "run_in": "SCAN", "as_run": ["VASP calculated the vibrations at Γ from displacements in SCAN, for the relaxed crystal."], "in_general": "The harmonic frequencies at the zone centre of the primitive cell are calculated in the ground state's own method and magnetic order, for a metal or an insulator. They leave out the longitudinal shift, anharmonicity and the rest of the zone, so they can't show that a crystal is stable. Against 15 or more crystals' measurements, r²SCAN's and HSE06's highest frequency was typically 2 or 3% off, more if soft. Our DFT code gives the force constants, or VASP the forces on displaced atoms, from which our own scripts take them. The scripts impose the crystal's symmetry and the acoustic sum rule, and find the modes."}, "notes": ["VASP calculated the vibrations at Γ from displacements in SCAN, for the relaxed crystal."], "structure": {"cell": {"a": 12.023, "b": 4.907, "c": 5.494, "beta": 105.27}, "sites": [["Bi", "4e", 0, 0.2415, 0.25], ["Sb", "4c", 0.25, 0.25, 0], ["O", "8f", 0.0962, 0.092, 0.9623], ["O", "8f", 0.1867, 0.4575, 0.6796]], "relaxed_in": "SCAN", "starting_structure": "a measured one from the Crystallography Open Database"}, "values": {"lowest_optical_vibration_at_Γ_in_cm⁻¹": 61, "highest_vibration_at_Γ_without_the_longitudinal_shift_in_cm⁻¹": 768}, "notes_on_the_results": {"notes": ["Optical vibrations at Γ in cm⁻¹, each with the element that has the largest share of its kinetic energy: 61 (99% Bi), 77 (44% Bi), 122 (46% Sb), 140 (99% Bi), 140 (61% Bi), 157 (42% O), 161 (63% O), 200 (67% O), 208 (81% Sb), 221 (99% O), 246 (99% O), 254 (78% O), 262 (74% O), 271 (77% Sb), 282 (65% Sb), 321 (99% O), 329 (90% O), 375 (89% O), 392 (99% O), 396 (82% O), 415 (100% O), 419 (57% O), 449 (100% O), 469 (100% O), 513 (93% O), 578 (100% O), 604 (100% O), 622 (95% O), 634 (93% O), 666 (95% O), 702 (95% O), 725 (100% O), 768 (100% O). In a polar crystal these are the transverse frequencies.", "Each element's frequency in cm⁻¹, if one of its atoms moved in every primitive cell, all in step, with the other atoms held, as a root mean square over sites and directions: Bi 124, Sb 267 and O 470. The root mean square of all the frequencies at Γ, with the three acoustic ones as zero, is 402 cm⁻¹."]}, "run_times": {"this_calculation": ["VASP, SCAN forces in one displaced cell for Γ phonons, 22 runs (12 atoms, 60 k-points): 98 s to 3.1 min each on 16 vCPUs, summing to 54 min."]}}